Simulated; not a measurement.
{"material": "Al(001) on YOF(0001) (rhombohedral oxyfluoride structure)", "family": "metal films on oxides and halides", "design": {"metal": "Al(001)", "substrate": "YOF(0001)"}, "interface": "Al(001) on YOF(0001) (rhombohedral oxyfluoride structure)", "metal_structure": "fcc", "model": "A clean film on a clean face, at 0 K. It is strained to a common cell with at least six of its atoms to a layer, and never to a smaller one or a multiple of that, even where the two lattices match, so it usually meets the face at many different sites. The work of adhesion is the work to part them, or twice the metal's surface energy if that is less. The contact angle follows from it by the Young–Dupré equation.", "method": "r²SCAN+rVV10 with PAW at 450 eV, in the DFT code. The learned potential PET-MAD searched for the face's reconstruction and the film's placing, and DFT relaxed the lowest that it found, with the ceramic's lower half held and the film's outer layers rigid. There is no dipole correction. Each material's crystal and surface energy, and an insulator's band edges, were calculated once beforehand, and aren't among this design's timed runs.", "check_against_measurements": {"summary": "The work of adhesion was compared with published wetting, mostly read at second hand (Harding 1970, Ogino 1973, Li 1992, Gladkikh 2015, and others). Nearly all is of liquid drops, whose works were divided by 0.78, the median ratio of the liquids' measured tensions to the calculated surface energies. On 46 pairs, changes were 0.73 J/m² off, against 0.84 for predicting none, but changes of substrate alone were no better than predicting none, and Fe, Co and Ni on silica came out about 1 J/m² too low. So the least change is supported only for a change of metal. A single contact angle, fitted to all pairs, does better, at 0.60. Pairs that reacted in the laboratory were left out, though some are allowed here, such as Ti on MgO. The angle was not scored, and the height and the barrier are unchecked. Three pairs that were found later, on Y₂O₃ and BaTiO₃, were missed by 0.4 to 0.6 J/m², and leave those figures nearly as they are. Only 16 of the listed crystals were compared, so the rest are unchecked, as are films of Sb, Bi and compounds.", "properties": {"work of adhesion": {"bar": "missed, with an error in a change of 0.73 J/m² where at most 0.45 was allowed, and 73% of signs right where 80% were needed", "least_change_taken_as_resolved": "0.8 J/m²"}}, "failed": {"a work of adhesion's change between two substrates": "an error in a change of 0.68 J/m², against a bar of 0.45 and 0.60 for predicting no change"}}, "work_of_adhesion_J_per_m2": 0.33, "work_to_part_J_per_m2": 0.33, "work_to_part_before_sides_relax_J_per_m2": 0.62, "work_to_part_by_PET_MAD_J_per_m2": 0.27, "given_back_as_sides_relax_J_per_m2": {"film": 0.09, "ceramic": 0.2}, "contact_angle_degrees": 137, "metal_surface_energy_J_per_m2": 1.2, "ceramic_surface_energy_mean_of_both_faces_J_per_m2": 0.68, "first_layer_above_highest_ceramic_atom_angstrom": 2.19, "first_layer_to_nearest_ceramic_atom": {"Al–F": {"least_angstrom": 1.91, "mean_angstrom": 2.92, "film_atoms": 11, "film_atoms_near_the_least": 3, "near_means_within_angstrom": 0.35}, "Al–Y": {"least_angstrom": 3.76, "mean_angstrom": 3.91, "film_atoms": 11, "film_atoms_near_the_least": 9, "near_means_within_angstrom": 0.35}, "Al–O": {"least_angstrom": 4.14, "mean_angstrom": 4.42, "film_atoms": 11, "film_atoms_near_the_least": 6, "near_means_within_angstrom": 0.35}}, "in_the_top_angstrom_of_a_cell_of_the_bare_face": "1 F", "area_angstrom2": 86.9, "film_principal_strains": [0.046, -0.051], "angle_as_laid_between_film_shortest_in_plane_bond_and_face_shortest_repeat_degrees": 5.8, "k_mesh": [4, 2, 1], "electron_barrier_with_HSE06_edges_eV": 2.29, "ceramic_HSE06_gap_on_its_mesh_eV": 6.66, "barrier_range_over_the_middle_atoms_eV": 0.34, "barrier_definition": "The bulk's HSE06 conduction edge, lined up on the electrostatic potential at the slab's middle atoms, less the slab's r²SCAN+rVV10 Fermi level. The range is the span of those atoms' line-ups. That span is between single sites of a thin, relaxed slab, and isn't the mean's error. In 173 test designs the innermost atoms alone moved the mean by at most about 0.25 eV.", "bulk_HSE06_and_r2SCAN_edges_seconds_on_16_CPUs": 13, "crystals": ["YOF is indexed in R-3m, with a = 3.786 Å, c = 18.834 Å, as DFT relaxed it. It started from the Crystallography Open Database's entry 2106385, which PET-MAD relaxed first."], "structure_relaxed_by_PET_MAD": {"cell_angstrom": [[5.679, 3.279, 0.0], [-3.786, 13.115, 0.0], [0.0, 0.0, 31.059]], "elements": ["F", "F", "F", "F", "F", "F", "F", "Y", "Y", "Y", "Y", "Y", "Y", "Y", "O", "O", "O", "O", "O", "O", "O", "O", "O", "O", "O", "O", "O", "O", "Y", "Y", "Y", "Y", "Y", "Y", "Y", "F", "F", "F", "F", "F", "F", "F", "F", "F", "F", "F", "F", "F", "F", "Y", "Y", "Y", "Y", "Y", "Y", "Y", "O", "O", "O", "O", "O", "O", "O", "O", "O", "O", "O", "O", "O", "O", "Y", "Y", "Y", "Y", "Y", "Y", "Y", "F", "F", "F", "F", "F", "F", "F", "Al", "Al", "Al", "Al", "Al", "Al", "Al", "Al", "Al", "Al", "Al", "Al", "Al", "Al", "Al", "Al", "Al", "Al", "Al", "Al", "Al", "Al", "Al", "Al", "Al", "Al", "Al", "Al", "Al", "Al", "Al", "Al", "Al", "Al", "Al", "Al", "Al", "Al", "Al", "Al", "Al", "Al", "Al", "Al"], "positions_angstrom": [[-1.894, 9.835, 5.5], [-0.001, 13.114, 5.5], [-0.001, 6.556, 5.5], [1.892, 9.835, 5.5], [1.892, 16.393, 5.5], [1.892, 3.278, 5.5], [3.785, 6.556, 5.5], [-0.0, 10.928, 6.562], [1.892, 14.207, 6.562], [1.892, 7.649, 6.562], [-1.894, 7.649, 6.562], [-1.894, 14.207, 6.562], [3.786, 4.37, 6.562], [-0.0, 4.37, 6.562], [1.892, 12.021, 7.126], [-1.894, 12.021, 7.126], [3.785, 8.742, 7.126], [-0.001, 8.742, 7.126], [-0.001, 15.3, 7.126], [-0.001, 2.185, 7.126], [1.892, 5.464, 7.126], [-0.0, 10.928, 8.813], [1.893, 14.207, 8.813], [1.893, 7.65, 8.813], [-1.893, 7.65, 8.813], [-1.893, 14.207, 8.813], [3.786, 4.371, 8.813], [-0.0, 4.371, 8.813], [1.893, 12.021, 9.375], [-1.893, 12.021, 9.375], [3.786, 8.743, 9.375], [-0.0, 8.743, 9.375], [-0.0, 15.3, 9.375], [-0.0, 2.185, 9.375], [1.893, 5.464, 9.375], [-1.893, 9.836, 10.426], [0.0, 13.115, 10.426], [0.0, 6.558, 10.426], [1.893, 9.836, 10.426], [0.0, 0.0, 10.426], [1.893, 3.279, 10.426], [3.786, 6.558, 10.426], [1.894, 12.011, 11.869], [-1.888, 12.019, 11.833], [3.79, 8.748, 11.839], [0.02, 8.735, 11.844], [3.783, 2.186, 11.831], [-0.013, 2.192, 11.84], [1.884, 5.481, 11.855], [-1.905, 9.827, 12.848], [-0.003, 13.112, 12.831], [0.029, 6.554, 12.841], [1.9, 9.855, 12.858], [1.889, 16.404, 12.821], [1.876, 3.269, 12.832], [3.777, 6.558, 12.853], [-0.037, 10.895, 13.446], [1.897, 14.236, 13.424], [1.924, 7.7, 13.479], [-1.839, 7.626, 13.448], [-1.887, 14.206, 13.412], [3.76, 4.364, 13.419], [-0.033, 4.364, 13.443], [-1.985, 9.782, 15.188], [0.019, 13.099, 15.089], [0.118, 6.514, 15.172], [1.909, 9.954, 15.196], [1.886, 16.456, 15.134], [1.852, 3.273, 15.134], [3.777, 6.494, 15.221], [-0.079, 10.922, 15.675], [1.864, 14.264, 15.66], [1.926, 7.753, 15.702], [-1.784, 7.606, 15.671], [-1.846, 14.179, 15.65], [3.755, 4.304, 15.65], [-0.024, 4.358, 15.677], [1.436, 12.269, 17.195], [-1.911, 12.045, 16.681], [3.824, 8.756, 16.683], [0.018, 8.744, 16.676], [-0.012, 15.285, 16.691], [0.152, 2.216, 17.06], [1.959, 5.21, 17.086], [2.683, 14.853, 19.512], [1.106, 12.485, 19.035], [5.059, 13.502, 19.527], [2.29, 18.764, 18.984], [0.525, 16.527, 19.505], [4.516, 17.262, 19.513], [1.747, 22.678, 19.565], [0.028, 20.198, 19.552], [3.934, 21.239, 18.992], [-0.413, 24.193, 19.586], [3.502, 25.033, 19.543], [4.761, 15.374, 21.528], [3.051, 13.0, 21.544], [1.353, 10.654, 21.496], [4.246, 19.261, 21.44], [2.538, 16.887, 21.475], [0.786, 14.452, 21.495], [3.729, 23.067, 21.519], [2.023, 20.689, 21.464], [0.299, 18.338, 21.553], [1.534, 24.64, 21.552], [-0.217, 22.206, 21.545], [2.798, 14.923, 23.564], [1.077, 12.538, 23.564], [5.035, 13.433, 23.564], [2.281, 18.798, 23.564], [0.56, 16.413, 23.564], [4.518, 17.308, 23.564], [1.765, 22.673, 23.564], [0.044, 20.288, 23.564], [4.002, 21.182, 23.564], [-0.472, 24.163, 23.564], [3.486, 25.057, 23.564], [4.777, 15.37, 25.559], [3.056, 12.986, 25.559], [1.335, 10.601, 25.559], [4.26, 19.245, 25.559], [2.54, 16.86, 25.559], [0.819, 14.476, 25.559], [3.744, 23.12, 25.559], [2.023, 20.735, 25.559], [0.302, 18.351, 25.559], [1.507, 24.61, 25.559], [-0.214, 22.226, 25.559]]}, "structure_relaxed_by_DFT": {"cell_angstrom": [[5.679, 3.279, 0.0], [-3.786, 13.115, 0.0], [0.0, 0.0, 31.059]], "elements": ["F", "F", "F", "F", "F", "F", "F", "Y", "Y", "Y", "Y", "Y", "Y", "Y", "O", "O", "O", "O", "O", "O", "O", "O", "O", "O", "O", "O", "O", "O", "Y", "Y", "Y", "Y", "Y", "Y", "Y", "F", "F", "F", "F", "F", "F", "F", "F", "F", "F", "F", "F", "F", "F", "Y", "Y", "Y", "Y", "Y", "Y", "Y", "O", "O", "O", "O", "O", "O", "O", "O", "O", "O", "O", "O", "O", "O", "Y", "Y", "Y", "Y", "Y", "Y", "Y", "F", "F", "F", "F", "F", "F", "F", "Al", "Al", "Al", "Al", "Al", "Al", "Al", "Al", "Al", "Al", "Al", "Al", "Al", "Al", "Al", "Al", "Al", "Al", "Al", "Al", "Al", "Al", "Al", "Al", "Al", "Al", "Al", "Al", "Al", "Al", "Al", "Al", "Al", "Al", "Al", "Al", "Al", "Al", "Al", "Al", "Al", "Al", "Al", "Al"], "positions_angstrom": [[-1.894, 9.835, 5.5], [-0.001, 13.114, 5.5], [-0.001, 6.556, 5.5], [1.892, 9.835, 5.5], [1.892, 16.393, 5.5], [1.892, 3.278, 5.5], [3.785, 6.556, 5.5], [-0.0, 10.928, 6.562], [1.892, 14.207, 6.562], [1.892, 7.649, 6.562], [-1.894, 7.649, 6.562], [-1.894, 14.207, 6.562], [3.786, 4.37, 6.562], [-0.0, 4.37, 6.562], [1.892, 12.021, 7.126], [-1.894, 12.021, 7.126], [3.785, 8.742, 7.126], [-0.001, 8.742, 7.126], [-0.001, 15.3, 7.126], [-0.001, 2.185, 7.126], [1.892, 5.464, 7.126], [-0.0, 10.928, 8.813], [1.893, 14.207, 8.813], [1.893, 7.65, 8.813], [-1.893, 7.65, 8.813], [-1.893, 14.207, 8.813], [3.786, 4.371, 8.813], [-0.0, 4.371, 8.813], [1.893, 12.021, 9.375], [-1.893, 12.021, 9.375], [3.786, 8.743, 9.375], [-0.0, 8.743, 9.375], [-0.0, 15.3, 9.375], [-0.0, 2.185, 9.375], [1.893, 5.464, 9.375], [-1.893, 9.836, 10.426], [0.0, 13.115, 10.426], [0.0, 6.558, 10.426], [1.893, 9.836, 10.426], [0.0, 0.0, 10.426], [1.893, 3.279, 10.426], [3.786, 6.558, 10.426], [1.9, 12.006, 11.83], [-1.884, 12.014, 11.79], [3.788, 8.745, 11.798], [0.024, 8.732, 11.805], [3.784, 2.184, 11.787], [-0.01, 2.192, 11.796], [1.886, 5.483, 11.813], [-1.904, 9.818, 12.86], [0.0, 13.107, 12.827], [0.04, 6.55, 12.852], [1.907, 9.856, 12.873], [1.891, 16.406, 12.827], [1.882, 3.27, 12.833], [3.782, 6.553, 12.861], [-0.036, 10.889, 13.424], [1.9, 14.24, 13.395], [1.93, 7.7, 13.462], [-1.825, 7.617, 13.429], [-1.884, 14.205, 13.384], [3.766, 4.362, 13.393], [-0.03, 4.361, 13.418], [-1.995, 9.769, 15.144], [0.023, 13.097, 15.031], [0.134, 6.502, 15.134], [1.918, 9.963, 15.156], [1.884, 16.466, 15.093], [1.861, 3.276, 15.076], [3.783, 6.484, 15.171], [-0.07, 10.925, 15.676], [1.865, 14.257, 15.654], [1.935, 7.736, 15.709], [-1.774, 7.601, 15.68], [-1.848, 14.182, 15.645], [3.762, 4.31, 15.662], [-0.008, 4.345, 15.681], [1.393, 12.309, 17.108], [-1.906, 12.041, 16.537], [3.832, 8.742, 16.554], [0.029, 8.75, 16.536], [-0.012, 15.278, 16.561], [0.162, 2.239, 16.948], [1.95, 5.195, 16.996], [2.697, 14.885, 19.396], [1.104, 12.503, 18.987], [5.032, 13.501, 19.416], [2.268, 18.752, 18.958], [0.526, 16.504, 19.392], [4.495, 17.246, 19.406], [1.746, 22.689, 19.433], [0.035, 20.254, 19.418], [3.958, 21.25, 18.978], [-0.434, 24.17, 19.448], [3.493, 25.066, 19.41], [4.748, 15.382, 21.429], [3.032, 13.0, 21.414], [1.332, 10.647, 21.39], [4.237, 19.27, 21.332], [2.521, 16.895, 21.384], [0.779, 14.468, 21.382], [3.724, 23.083, 21.393], [2.014, 20.699, 21.367], [0.283, 18.349, 21.42], [1.514, 24.637, 21.43], [-0.228, 22.216, 21.43], [2.782, 14.929, 23.467], [1.061, 12.545, 23.467], [5.02, 13.439, 23.467], [2.266, 18.804, 23.467], [0.545, 16.42, 23.467], [4.503, 17.314, 23.467], [1.75, 22.679, 23.467], [0.029, 20.295, 23.467], [3.987, 21.189, 23.467], [-0.487, 24.17, 23.467], [3.471, 25.064, 23.467], [4.761, 15.376, 25.462], [3.04, 12.992, 25.462], [1.32, 10.607, 25.462], [4.245, 19.251, 25.462], [2.524, 16.867, 25.462], [0.803, 14.482, 25.462], [3.729, 23.126, 25.462], [2.008, 20.742, 25.462], [0.287, 18.357, 25.462], [1.492, 24.617, 25.462], [-0.229, 22.232, 25.462]]}, "notes_on_the_results": {"warnings": ["The ceramic's top, from which the height is taken, is at its highest F, and 0.40 Å above the bare face's. Of the atoms in its outer 1 Å, 3 of 7 F have risen by 0.24 to 0.40 Å and 4 of 7 F have sunk by 0.14 to 0.17 Å. The rest have kept their heights within 0.1 Å."]}, "run_times": ["search of a film's placings with PET-MAD (128 atoms): 94 s on 16 vCPUs (AMD EPYC).", "r²SCAN+rVV10 relaxation of a slab, 5 runs (44 to 128 atoms): 17 to 575 s each on 16 vCPUs (AMD EPYC, Intel Xeon).", "r²SCAN+rVV10 levels of a slab (128 atoms): 46 s on 16 vCPUs (AMD EPYC)."]}